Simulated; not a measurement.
{"what": "The least recoil energy that knocks AlF off a surface, as in sputtering and in the ion step of plasma atomic layer etching", "surface": "bare α-Al₂O₃(0001), then modified (O replaced by 2 F: 1 in the cell, or 0.7 per nm²)", "kick": "It's given to the group AlF, led by its Al, with ligands that it shared with its neighbours, along the outward normal. All its atoms get the same velocity, whereas a real collision usually hits one. Of a recoil of the Al alone, only 59% would be the motion of the group as a whole, so its threshold could be quite different.", "series": "Other records change the material, its ending, the modifier, its coverage, the kicked atoms or the angle.", "method": "Born–Oppenheimer molecular dynamics in plane-wave PAW DFT, with r²SCAN in VASP, a cutoff of 400 eV and no dipole correction. It has Γ alone, Gaussian smearing of 0.08 eV, whose free energy it follows, and the PAW files Al, F and O.", "search": "The kicked atoms are given one common velocity, and the rest start still, at 0 K. Velocity Verlet moves them on VASP's forces, with no thermostat and a time step that keeps each move under about 0.1 Å. As bonds stretch, the electrons are solved again from spin-polarised starts, and a lower state is taken. A trial near the threshold then goes back to about where that state became the lower. The energy that it still gains is added to the outward motion of the kicked atoms and their ligands. A trial ends once the leading atom has turned back, or has come clear, with whatever it carries, by 2.5 Å more than the covalent radii's sum and at least 4 Å, or by 0.8 Å less once it's over the whole slab and pulled by under 0.2 eV/Å. One that does neither in 1.6 ps or 700 steps, or that nears the slab's next image, counts as not leaving. One that is clear counts as leaving if it has energy to spare. That is its kinetic energy along the normal, less the binding that remains and the numerical drift of the total energy, of which a hot molecule, or one with atoms that weren't kicked, is charged only its rise's share. The binding comes from the slab and the fragment calculated apart, each neutral and as it stands. Kicks are tried until one that takes it off and one that doesn't lie within 6%. That assumes that a stronger kick never does less, which can fail where the atom runs into others or can take them with it. Where that seemed likely, a weaker kick was tried too.", "limits": "This is one site and one direction, and counts only the first flight. What leaves is taken to be neutral, and the electrons stay in their lowest state that was found. Their total spin is free to change, which a real flight may be too quick for, and would then cost more. There are no vibrations, which would spread the threshold, and no spin–orbit coupling, which would lower it for a heavy open-shell atom. It isn't the ion energy at which sputtering begins, since an ion passes on only part of its energy, and that has to be turned outwards.", "check_against_measurements": "Three thresholds in r²SCAN were checked against electron-beam damage. A threshold's largest part is the energy to free an atom, which was checked by 24 elements' cohesive energies, without zero-point or spin–orbit terms. In r²SCAN those are a mean of 0.36 eV (6%) off, and the differences between elements 0.51 eV (25%), of which 94% have the right sign. The three thresholds meet the marks that were set beforehand, and those differences miss theirs, of 20%. Neither check has a surface of this sort, so it's unchecked.", "slab": "Al₅₆F₂O₈₃, over 137 Å². The slab was cut from the bulk crystal, with 4 Al–O₃–Al layers, of which the lowest is held. Its back is bare and relaxed. The modified layer is the lowest, in r²SCAN+rVV10 in our DFT code, of those that learned potentials proposed after 5,320 trial structures. A plasma leaves a layer that is less ordered, and often thicker. Its lattice is r²SCAN+rVV10's, from our DFT code. Its free atoms were relaxed in r²SCAN in VASP, to a largest force of 0.02 eV/Å.", "threshold_in_r²SCAN": {"eV": 38.8, "between_eV": [37.95, 39.59], "found": "as the middle of those two kicks, to within 2.1%", "the_Al_leaves_just_above_it_as": "AlF", "ratio_to_the_frozen_removal_energy": 2.73}, "doubts": ["Some of these results are doubtful; see the notes after them."], "the_kicked_atoms": {"about": "In r²SCAN, before the kick. Bonds are judged by distance, up to 1.25 times the covalent radii's sum, but none is counted between a compound's cations, and only one for an H on a non-metal. Bader's charges scatter by about 0.1 e between like atoms.", "kicked_mass_Da": 46.0, "depth_of_the_Al_under_the_highest_atom_Å": 3.26, "bonds_to_the_rest_Å": {"Al–O": [1.78, 1.79, 1.9, 1.9, 1.93], "F–Al": [1.85, 2.1]}, "bonds_within_the_group_Å": {"Al–F": [1.88]}, "in_the_way": "Going straight, a kicked Al would pass 1.52 Å from O 112. They're 1.78 Å apart at rest, and their covalent radii sum to 1.87. So it probably has to squeeze past, and the threshold may not be a measure of its bonds alone.", "Bader_charges_e": {"the_kicked_Al": 2.5, "the_whole_group": 1.59, "mean_of_the_atoms_that_hold_it": {"Al": 2.5, "O": -1.66}}, "the_slab's_gap_on_these_k_points_eV": 5.28}, "frozen_removal_energy": {"about": "The energy to take the kicked atoms far away with every atom frozen, theirs and the slab's, as single points on the r²SCAN structure. The slab and the free atoms are each neutral, and each the lowest that a few starting spins led to. The other methods start from r²SCAN's electronic states, and only rVV10 has long-range dispersion. Nothing relaxes, so it's more than a desorption energy.", "eV": {"r²SCAN": 14.21, "r²SCAN+rVV10": 14.49, "PBEsol": 13.39, "RPBE": 11.54, "HSE06": 14.21}, "the_methods": "agree that it costs energy", "spread_eV": 2.95, "spread_%_of_r²SCAN's": 20.8, "moments_in_r²SCAN_μB": {"free AlF": 0, "the slab that is left": 2.0}}, "trials_in_r²SCAN": [{"kick_eV": 20.19, "outcome": "the Al turned back", "after_fs": 152, "steps_calculated": 93, "highest_rise_of_the_group's_centre_Å": 4.65, "drift_of_the_total_energy_%_of_the_kick": 1.7}, {"kick_eV": 25.24, "outcome": "the Al turned back", "after_fs": 139, "steps_calculated": 97, "highest_rise_of_the_group's_centre_Å": 4.83, "drift_of_the_total_energy_%_of_the_kick": 1.1}, {"kick_eV": 31.55, "outcome": "the Al turned back", "after_fs": 124, "steps_calculated": 102, "highest_rise_of_the_group's_centre_Å": 5.3, "drift_of_the_total_energy_%_of_the_kick": 1.1}, {"kick_eV": 34.88, "outcome": "the Al turned back", "after_fs": 143, "steps_calculated": 113, "highest_rise_of_the_group's_centre_Å": 6.0, "gained_by_changes_of_spin_state_eV": 0.02, "drift_of_the_total_energy_%_of_the_kick": 1.1}, {"kick_eV": 37.95, "outcome": "the Al turned back", "kicked_atoms_that_tore_off_the_Al": ["F"], "others_that_flew_clear_and_were_taken_out": ["F, with 1.17 eV along the normal"], "after_fs": 121, "steps_calculated": 119, "highest_rise_of_the_group's_centre_Å": 6.56, "gained_by_changes_of_spin_state_eV": 0.06, "drift_of_the_total_energy_%_of_the_kick": 1.0}, {"kick_eV": 39.59, "outcome": "AlF leaves", "after_fs": 106, "steps_calculated": 119, "highest_rise_of_the_group's_centre_Å": 7.52, "kinetic_energy_along_the_normal_eV": 3.82, "binding_that_remains_eV": 0.17, "spare_eV": 3.39, "gained_by_changes_of_spin_state_eV": 0.1, "drift_of_the_total_energy_%_of_the_kick": 0.9}, {"kick_eV": 41.3, "outcome": "AlF leaves", "after_fs": 78, "steps_calculated": 117, "highest_rise_of_the_group's_centre_Å": 6.89, "kinetic_energy_along_the_normal_eV": 10.6, "binding_that_remains_eV": 0.12, "spare_eV": 10.29, "gained_by_changes_of_spin_state_eV": 0.11, "drift_of_the_total_energy_%_of_the_kick": 0.7}, {"kick_eV": 48.9, "outcome": "AlF leaves", "after_fs": 51, "steps_calculated": 85, "highest_rise_of_the_group's_centre_Å": 5.84, "kinetic_energy_along_the_normal_eV": 24.22, "binding_that_remains_eV": 0.21, "spare_eV": 23.89, "gained_by_changes_of_spin_state_eV": 0.08, "drift_of_the_total_energy_%_of_the_kick": 0.3}], "the_slowest_flight_that_left": {"about": "In r²SCAN, after the kick of 39.59 eV. The rise, the kinetic energy and the pull are along the normal, for the centre of mass of the kicked atoms with any ligands that hung on them, less any that have broken away. Their moment is that within the PAW spheres, which hold only part of it.", "columns": ["fs", "rise_Å", "kinetic_energy_eV", "the_cell's_potential_energy_eV", "pull_back_eV_per_Å", "moment_μB"], "rows": [[4.21, 0.54, 36.78, 2.74, 8.28, 0.0], [8.57, 1.06, 32.73, 5.78, 6.93, 0.0], [12.42, 1.5, 29.51, 7.66, 7.76, 0.0], [17.26, 2.02, 25.68, 9.08, 6.5, 0.0], [22.27, 2.53, 22.73, 10.08, 5.55, 0.0], [27.77, 3.04, 19.77, 10.98, 5.97, 0.0], [33.13, 3.51, 16.84, 12.45, 6.48, 0.0], [39.56, 4.03, 14.01, 14.26, 4.34, 0.3], [46.51, 4.54, 12.02, 15.82, 4.24, 0.38], [54.09, 5.06, 9.76, 17.23, 4.5, 0.42], [62.39, 5.55, 7.53, 19.1, 4.3, 0.45], [71.6, 6.04, 5.7, 21.82, 3.14, 0.42], [81.99, 6.51, 4.54, 23.92, 1.73, 0.35], [94.0, 7.02, 4.0, 23.3, 0.6, 0.14], [106.31, 7.52, 3.82, 22.15, 0.18, 0.04]], "hardest_pull_eV_per_Å": 8.33, "at_a_rise_of_Å": 0.62, "as_AlF_comes_clear": {"angle_from_the_normal_deg": 37, "kinetic_energy_of_its_sideways_motion_eV": 2.24, "kinetic_energy_of_its_rotation_and_vibration_eV": 2.71, "kinetic_energy_of_the_slab_eV": 9.04, "largest_move_of_an_atom_of_the_slab_Å": 3.27}}, "tests_of_the_method": {"The frozen removal energy in r²SCAN on a shifted 2×2 mesh": {"eV": 14.21, "difference_eV": 0.0, "difference_%": 0.0}, "The frozen removal energy in r²SCAN with harder or semicore PAW files at 600 eV": {"eV": 14.16, "difference_eV": -0.05, "difference_%": -0.4}}, "structure": {"about": "In Å, with atoms counted from 0.", "cell": [[12.576, 0.0, 0.0], [-6.288, 10.891, 0.0], [0.0, 0.0, 23.0]], "symbols": ["Al", "Al", "Al", "Al", "Al", "Al", "Al", "O", "O", "O", "O", "O", "O", "O", "O", "O", "O", "O", "O", "O", "O", "O", "O", "O", "O", "O", "O", "O", "Al", "Al", "Al", "Al", "Al", "Al", "Al", "Al", "Al", "Al", "Al", "Al", "Al", "Al", "O", "O", "O", "O", "O", "O", "O", "O", "O", "O", "O", "O", "O", "O", "O", "O", "O", "O", "O", "O", "O", "Al", "Al", "Al", "Al", "Al", "Al", "Al", "Al", "Al", "Al", "Al", "Al", "Al", "Al", "O", "O", "O", "O", "O", "O", "O", "O", "O", "O", "O", "O", "O", "O", "O", "O", "O", "O", "O", "O", "Al", "Al", "Al", "Al", "Al", "Al", "Al", "Al", "Al", "Al", "Al", "Al", "Al", "Al", "O", "O", "O", "O", "O", "O", "O", "O", "O", "O", "O", "O", "O", "O", "O", "O", "O", "O", "Al", "Al", "Al", "Al", "Al", "Al", "Al", "O", "O", "O", "F", "F"], "positions": [[0.001, 0.0, 2.0], [-0.897, 4.668, 2.0], [-1.796, 9.335, 2.0], [3.594, 3.112, 2.0], [2.696, 7.78, 2.0], [8.085, 1.556, 2.0], [7.187, 6.224, 2.0], [-3.37, 9.925, 2.137], [2.019, 3.702, 2.137], [1.121, 8.369, 2.137], [6.511, 2.146, 2.137], [5.612, 6.814, 2.137], [11.002, 0.59, 2.137], [-2.472, 5.258, 2.137], [3.871, 1.453, 2.137], [2.972, 6.121, 2.137], [2.074, 10.788, 2.137], [7.464, 4.565, 2.137], [6.565, 9.233, 2.137], [-0.621, 3.009, 2.137], [-1.519, 7.677, 2.137], [1.299, 1.069, 2.137], [0.401, 5.737, 2.137], [-0.498, 10.404, 2.137], [4.892, 4.181, 2.137], [3.994, 8.848, 2.137], [9.383, 2.625, 2.137], [-4.091, 7.293, 2.137], [0.899, 2.594, 3.002], [0.001, 7.261, 3.002], [5.39, 1.038, 3.002], [4.492, 5.705, 3.002], [3.594, 10.373, 3.002], [8.984, 4.149, 3.002], [-4.49, 8.817, 3.002], [2.698, 0.52, 3.278], [1.798, 5.183, 3.279], [0.897, 9.855, 3.279], [6.287, 3.632, 3.281], [5.392, 8.296, 3.275], [10.779, 2.077, 3.28], [-2.694, 6.741, 3.278], [0.607, 4.046, 4.283], [-0.286, 8.711, 4.282], [5.104, 2.482, 4.274], [4.203, 7.159, 4.275], [9.592, 0.931, 4.285], [8.695, 5.603, 4.281], [-4.773, 10.273, 4.275], [-0.217, 1.621, 4.281], [-1.114, 6.285, 4.284], [4.28, 0.06, 4.28], [3.374, 4.733, 4.282], [2.485, 9.394, 4.287], [7.869, 3.175, 4.283], [6.976, 7.846, 4.276], [2.299, 2.117, 4.281], [1.396, 6.78, 4.277], [6.796, 0.557, 4.284], [5.892, 5.231, 4.279], [4.994, 9.895, 4.288], [10.382, 3.672, 4.283], [-3.085, 8.342, 4.28], [0.009, 0.011, 5.168], [-0.901, 4.667, 5.181], [-1.79, 9.338, 5.18], [3.598, 3.11, 5.176], [2.692, 7.763, 5.147], [8.082, 1.559, 5.181], [7.185, 6.227, 5.173], [0.901, 2.601, 5.588], [-0.01, 7.255, 5.585], [5.388, 1.039, 5.586], [4.487, 5.691, 5.611], [3.592, 10.374, 5.579], [8.974, 4.152, 5.587], [-4.468, 8.818, 5.57], [-0.615, 3.217, 6.484], [-1.516, 7.883, 6.481], [3.878, 1.654, 6.48], [2.976, 6.349, 6.475], [8.38, 0.092, 6.492], [7.46, 4.78, 6.475], [6.593, 9.458, 6.445], [1.108, 0.978, 6.48], [0.217, 5.645, 6.489], [-0.681, 10.308, 6.482], [4.704, 4.058, 6.445], [3.822, 8.728, 6.497], [9.193, 2.529, 6.48], [8.289, 7.207, 6.48], [-3.193, 9.816, 6.477], [2.19, 3.593, 6.478], [6.683, 2.029, 6.484], [5.778, 6.725, 6.454], [11.171, 0.472, 6.486], [-2.305, 5.148, 6.482], [2.697, 0.523, 7.48], [1.822, 5.179, 7.498], [0.892, 9.853, 7.481], [6.26, 3.652, 7.482], [5.454, 8.33, 7.35], [10.772, 2.083, 7.483], [-2.712, 6.741, 7.48], [-0.004, 0.008, 7.757], [-0.898, 4.672, 7.76], [-1.804, 9.33, 7.762], [3.595, 3.134, 7.755], [2.65, 7.764, 7.695], [8.074, 1.567, 7.762], [7.138, 6.209, 7.76], [2.47, 2.009, 8.618], [1.585, 6.678, 8.629], [5.996, 5.134, 8.585], [5.148, 9.734, 8.578], [-2.032, 3.568, 8.624], [-2.935, 8.227, 8.625], [-4.78, 10.46, 8.617], [0.62, 4.253, 8.631], [-0.275, 8.907, 8.621], [5.106, 2.696, 8.631], [9.599, 1.14, 8.626], [8.676, 5.816, 8.623], [3.223, 4.665, 8.595], [2.321, 9.263, 8.62], [7.673, 3.092, 8.623], [6.734, 7.755, 8.595], [-0.404, 1.522, 8.632], [-1.306, 6.194, 8.63], [0.897, 2.595, 8.786], [0.0, 7.25, 8.794], [5.387, 1.038, 8.776], [4.501, 5.556, 9.327], [3.588, 10.372, 8.736], [8.969, 4.161, 8.788], [-4.516, 8.798, 8.778], [-2.196, 10.856, 8.627], [6.965, 0.441, 8.628], [1.291, 8.263, 6.466], [4.468, 5.828, 10.959], [4.19, 7.244, 8.63]], "held_atoms": [0, 1, 2, 3, 4, 5, 6, 7, 8, 9, 10, 11, 12, 13, 14, 15, 16, 17, 18, 19, 20, 21, 22, 23, 24, 25, 26, 27, 28, 29, 30, 31, 32, 33, 34], "kicked_atoms": [108, 140], "direction_of_the_kick": [0, 0, 1], "moves_of_over_0.2_Å_by_the_end_of_the_trial_at_39.59_eV": {"Al 71": [0.06, -0.03, 0.21], "O 81": [-0.18, 0.05, -0.14], "Al 98": [0.19, -0.03, -0.17], "Al 99": [-0.05, -0.08, -0.28], "Al 100": [0.14, -0.17, -0.12], "Al 105": [0.19, 0.17, 0.15], "Al 108": [-0.43, 1.88, 7.17], "Al 109": [0.12, -0.28, 0.18], "Al 110": [-0.09, -0.04, 0.18], "O 112": [-1.05, 1.56, 2.64], "O 113": [0.12, -0.29, 0.17], "O 114": [-0.2, -0.23, 0.19], "O 118": [0.18, 0.16, 0.15], "O 119": [0.25, 0.05, 0.01], "O 121": [-0.07, -0.66, 0.28], "O 123": [0.13, -0.28, 0.21], "O 124": [1.53, 0.18, 2.89], "O 125": [0.15, -0.18, 0.02], "O 128": [0.52, 0.26, 0.23], "Al 130": [0.05, 0.4, 0.89], "Al 131": [0.07, -0.29, -0.03], "Al 132": [0.34, -1.51, 0.36], "Al 133": [0.25, -0.34, 1.3], "O 137": [0.08, -0.25, 0.05], "F 139": [0.56, -2.83, 0.21], "F 140": [-2.81, 2.6, 8.0]}}, "notes_on_the_results": {"doubts": ["A kick of 37.95 eV already tears F off the Al, which stays. So the kick that the Al needs doesn't show how strongly it's held."]}, "run_times": ["r²SCAN relaxation in VASP (141 atoms): 382 s on 32 vCPUs (Intel Xeon).", "single point in VASP (r²SCAN), 9 runs (139 to 141 atoms): 83 to 1,318 s each on 32 vCPUs (AMD EPYC, Intel Xeon).", "single points of a free atom or molecule in VASP, in several spin states (r²SCAN), 5 runs (2 atoms): 39 to 85 s each on 16 vCPUs (AMD EPYC, Intel Xeon).", "a leg of a r²SCAN trajectory in VASP, 25 runs (141 atoms): 828 to 6,475 s each on 32 vCPUs (AMD EPYC, Intel Xeon).", "single points in VASP (r²SCAN, r²SCAN+rVV10, PBEsol, RPBE), 2 runs (139 to 141 atoms): 294 to 489 s each on 32 vCPUs (AMD EPYC, Intel Xeon).", "single points of a free atom or molecule in VASP, in several spin states (r²SCAN, r²SCAN+rVV10, PBEsol, RPBE) (2 atoms): 70 s on 16 vCPUs (Intel Xeon).", "r²SCAN single point in VASP, with Bader's charges by critic2 (141 atoms): 137 s on 32 vCPUs (Intel Xeon).", "single points in VASP (r²SCAN, HSE06), 2 runs (139 to 141 atoms): 755 to 1,431 s each on 32 vCPUs (AMD EPYC).", "single points of a free atom or molecule in VASP, in several spin states (r²SCAN, HSE06) (2 atoms): 63 s on 16 vCPUs (Intel Xeon)."]}